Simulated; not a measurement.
{"formula": "C17H12Cl4N2O4", "space_group": "P-1", "property": "electric field gradients and quadrupole couplings", "method": {"name": "r²SCAN+rVV10", "program": "dft", "known_error": "In our tests on 74 crystals, 83 quadrupole couplings of various elements lay typically 10% from the measured ones, and within 25% four times in five, though small ones can be far off."}, "notes": ["The gradients are for atoms at rest. Vzz is the tensor's principal value of largest size. A coupling is the size of eQVzz/h, for the isotope's tabulated quadrupole moment Q (Stone, IAEA, INDC(NDS)-0833, 2021). A site's number counts its element's sites in the structure's order.", "Our tests had no ²H, and no ¹⁴N in a molecule. Where water or a CH₃, NH₃ or NH₄ group turns, a measured coupling is an average, and can be far smaller.", "The remaining notes are on the crystal's structure and ground state.", "In a crystal of molecules, the gap in r²SCAN+rVV10 was typically 35 to 45% narrower than by G₀W₀ in our tests."], "structure": {"cell": {"a": 7.668, "b": 9.573, "c": 13.728, "alpha": 72.8, "beta": 88.54, "gamma": 69.38}, "sites": [["C", "2i", 0.0306, 0.4197, 0.399], ["C", "2i", 0.0369, 0.1568, 0.555], ["C", "2i", 0.1214, 0.7529, 0.5124], ["C", "2i", 0.1289, 0.6193, 0.5913], ["C", "2i", 0.1474, 0.5846, 0.949], ["C", "2i", 0.1898, 0.3332, 0.4662], ["C", "2i", 0.1918, 0.2016, 0.5442], ["C", "2i", 0.2801, 0.9044, 0.1728], ["C", "2i", 0.2878, 0.4837, 0.026], ["C", "2i", 0.2991, 0.5244, 0.6654], ["C", "2i", 0.2989, 0.5703, 0.0894], ["C", "2i", 0.2897, 0.9838, 0.8265], ["C", "2i", 0.3524, 0.1029, 0.2364], ["C", "2i", 0.3497, 0.8688, 0.7779], ["C", "2i", 0.4077, 0.9858, 0.1891], ["C", "2i", 0.4115, 0.0549, 0.8422], ["C", "2i", 0.4711, 0.1754, 0.2542], ["H", "2i", 0.0262, 0.1692, 0.071], ["H", "2i", 0.0368, 0.0547, 0.6157], ["H", "2i", 0.0949, 0.5677, 0.8829], ["H", "2i", 0.1429, 0.8129, 0.0751], ["H", "2i", 0.1499, 0.0189, 0.8514], ["H", "2i", 0.2583, 0.8108, 0.7647], ["H", "2i", 0.3089, 0.37, 0.4579], ["H", "2i", 0.3148, 0.1339, 0.5978], ["H", "2i", 0.3733, 0.3637, 0.0346], ["H", "2i", 0.3906, 0.541, 0.1567], ["H", "2i", 0.4243, 0.2649, 0.2921], ["H", "2i", 0.5138, 0.3314, 0.6979], ["O", "2i", 0.1465, 0.9789, 0.1031], ["O", "2i", 0.3144, 0.766, 0.2261], ["O", "2i", 0.3341, 0.5664, 0.7359], ["O", "2i", 0.4006, 0.396, 0.6451], ["N", "2i", 0.0783, 0.723, 0.9669], ["N", "2i", 0.17, 0.714, 0.0517], ["Cl", "2i", 0.0355, 0.5762, 0.2972], ["Cl", "2i", 0.1264, 0.161, 0.2736], ["Cl", "2i", 0.3165, 0.8069, 0.4981], ["Cl", "2i", 0.3392, 0.1956, 0.9054]], "relaxed_in": "r²SCAN+rVV10", "starting_structure": "a measured one from the Crystallography Open Database"}, "values": {"sites": {"C1": {"Vzz_1e21_V_per_m2": -3.2, "asymmetry": 0.75}, "C2": {"Vzz_1e21_V_per_m2": 2.4, "asymmetry": 0.32}, "C3": {"Vzz_1e21_V_per_m2": -3.25, "asymmetry": 0.77}, "C4": {"Vzz_1e21_V_per_m2": 1.25, "asymmetry": 0.33}, "C5": {"Vzz_1e21_V_per_m2": -2.97, "asymmetry": 0.37}, "C6": {"Vzz_1e21_V_per_m2": 2.47, "asymmetry": 0.3}, "C7": {"Vzz_1e21_V_per_m2": 3.1, "asymmetry": 0.04}, "C8": {"Vzz_1e21_V_per_m2": 3.59, "asymmetry": 0.16}, "C9": {"Vzz_1e21_V_per_m2": 1.46, "asymmetry": 0.52}, "C10": {"Vzz_1e21_V_per_m2": 3.57, "asymmetry": 0.63}, "C11": {"Vzz_1e21_V_per_m2": -3.28, "asymmetry": 0.45}, "C12": {"Vzz_1e21_V_per_m2": 2.58, "asymmetry": 0.33}, "C13": {"Vzz_1e21_V_per_m2": -3.25, "asymmetry": 0.78}, "C14": {"Vzz_1e21_V_per_m2": 3.22, "asymmetry": 0.11}, "C15": {"Vzz_1e21_V_per_m2": 1.6, "asymmetry": 0.04}, "C16": {"Vzz_1e21_V_per_m2": -3.29, "asymmetry": 0.77}, "C17": {"Vzz_1e21_V_per_m2": 2.52, "asymmetry": 0.32}, "H1": {"Vzz_1e21_V_per_m2": 2.2, "asymmetry": 0.21, "isotope": "2H", "quadrupole_coupling_size_MHz": 0.152, "highest_NQR_line_MHz": 0.122}, "H2": {"Vzz_1e21_V_per_m2": 2.91, "asymmetry": 0.07, "isotope": "2H", "quadrupole_coupling_size_MHz": 0.201, "highest_NQR_line_MHz": 0.154}, "H3": {"Vzz_1e21_V_per_m2": 2.88, "asymmetry": 0.08, "isotope": "2H", "quadrupole_coupling_size_MHz": 0.199, "highest_NQR_line_MHz": 0.153}, "H4": {"Vzz_1e21_V_per_m2": 2.41, "asymmetry": 0.21, "isotope": "2H", "quadrupole_coupling_size_MHz": 0.167, "highest_NQR_line_MHz": 0.134}, "H5": {"Vzz_1e21_V_per_m2": 2.79, "asymmetry": 0.07, "isotope": "2H", "quadrupole_coupling_size_MHz": 0.193, "highest_NQR_line_MHz": 0.148}, "H6": {"Vzz_1e21_V_per_m2": 2.83, "asymmetry": 0.04, "isotope": "2H", "quadrupole_coupling_size_MHz": 0.195, "highest_NQR_line_MHz": 0.149}, "H7": {"Vzz_1e21_V_per_m2": 2.87, "asymmetry": 0.07, "isotope": "2H", "quadrupole_coupling_size_MHz": 0.198, "highest_NQR_line_MHz": 0.152}, "H8": {"Vzz_1e21_V_per_m2": 2.88, "asymmetry": 0.06, "isotope": "2H", "quadrupole_coupling_size_MHz": 0.199, "highest_NQR_line_MHz": 0.152}, "H9": {"Vzz_1e21_V_per_m2": 3.0, "asymmetry": 0.07, "isotope": "2H", "quadrupole_coupling_size_MHz": 0.207, "highest_NQR_line_MHz": 0.159}, "H10": {"Vzz_1e21_V_per_m2": 2.72, "asymmetry": 0.06, "isotope": "2H", "quadrupole_coupling_size_MHz": 0.188, "highest_NQR_line_MHz": 0.144}, "H11": {"Vzz_1e21_V_per_m2": 2.87, "asymmetry": 0.06, "isotope": "2H", "quadrupole_coupling_size_MHz": 0.198, "highest_NQR_line_MHz": 0.152}, "H12": {"Vzz_1e21_V_per_m2": 2.0, "asymmetry": 0.13, "isotope": "2H", "quadrupole_coupling_size_MHz": 0.138, "highest_NQR_line_MHz": 0.108}, "O1": {"Vzz_1e21_V_per_m2": -11.3, "asymmetry": 0.74, "isotope": "17O", "quadrupole_coupling_size_MHz": 6.98, "highest_NQR_line_MHz": 1.93}, "O2": {"Vzz_1e21_V_per_m2": -12.3, "asymmetry": 0.48, "isotope": "17O", "quadrupole_coupling_size_MHz": 7.6, "highest_NQR_line_MHz": 2.19}, "O3": {"Vzz_1e21_V_per_m2": -14.3, "asymmetry": 0.09, "isotope": "17O", "quadrupole_coupling_size_MHz": 8.87, "highest_NQR_line_MHz": 2.66}, "O4": {"Vzz_1e21_V_per_m2": 12.0, "asymmetry": 0.04, "isotope": "17O", "quadrupole_coupling_size_MHz": 7.45, "highest_NQR_line_MHz": 2.23}, "N1": {"Vzz_1e21_V_per_m2": 7.13, "asymmetry": 0.62, "isotope": "14N", "quadrupole_coupling_size_MHz": 3.52, "highest_NQR_line_MHz": 3.19}, "N2": {"Vzz_1e21_V_per_m2": 6.98, "asymmetry": 0.66, "isotope": "14N", "quadrupole_coupling_size_MHz": 3.45, "highest_NQR_line_MHz": 3.16}, "Cl1": {"Vzz_1e21_V_per_m2": 35.4, "asymmetry": 0.13, "Vzz_axis": "towards a neighbouring C", "isotope": "35Cl", "quadrupole_coupling_size_MHz": 70.0, "highest_NQR_line_MHz": 35.1}, "Cl2": {"Vzz_1e21_V_per_m2": 35.3, "asymmetry": 0.13, "Vzz_axis": "towards a neighbouring C", "isotope": "35Cl", "quadrupole_coupling_size_MHz": 69.7, "highest_NQR_line_MHz": 35.0}, "Cl3": {"Vzz_1e21_V_per_m2": 35.7, "asymmetry": 0.1, "Vzz_axis": "towards a neighbouring C", "isotope": "35Cl", "quadrupole_coupling_size_MHz": 70.4, "highest_NQR_line_MHz": 35.3}, "Cl4": {"Vzz_1e21_V_per_m2": 35.5, "asymmetry": 0.1, "Vzz_axis": "towards a neighbouring C", "isotope": "35Cl", "quadrupole_coupling_size_MHz": 70.2, "highest_NQR_line_MHz": 35.1}}}, "ground_state": {"method": "r²SCAN+rVV10", "program": "dft", "energy_above_hull_meV_per_atom": 285, "magnetic_order": "none"}, "notes_on_the_results": {"notes": ["By Löwdin's projections, Cl1's p orbital along the axis of Vzz holds 1.27 electrons, and the two across it 1.93 each on average; Cl3's p orbital along the axis of Vzz holds 1.27 electrons, and the two across it 1.94 each on average; Cl4's p orbital along the axis of Vzz holds 1.28 electrons, and the two across it 1.94 each on average. These counts move charge from anions to cations, so they compare only between sites with like neighbours, and to about 0.03 electron. In our tests such counts followed large changes of a gradient, but not always those of about 10%."]}, "run_times": {"this_property": ["r²SCAN+rVV10 single point with electric field gradients (78 atoms, 60 k-points): 49 s on 16 vCPUs (Intel Xeon).", "r²SCAN+rVV10 single point (78 atoms, 60 k-points): 90 s on 16 vCPUs (Intel Xeon).", "Together these used 37 vCPU-minutes."]}}